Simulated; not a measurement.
{"formula": "LiTaO3", "space_group": "R3c", "property": "a dopant's or impurity's charge states, levels and formation energy", "of": {"defect": "Zr on Ta's site"}, "series": ["Guests on Ta's site in LiTaO3 (R3c)", "Zr on Ta's site in different crystals"], "results": {"r²SCAN": {"method": {"name": "r²SCAN supercell at one k-point, searched from several starting structures in PBEsol, corrected for its size, and set against HSE06's band edges, with the energies of the states that are stable or nearly so from a larger supercell of 190 atoms", "program": "VASP 6.6.1 for the supercells and the alignment of the band edges, and our DFT code for the host's permittivities, gap in HSE06 and competing phases, with our own scripts for the search, the relaxations and the size correction", "known_error": "As it's run here, against 33 measured levels of 4d and 5d metals on a site (21 in Si or Ge), this method was 0.18 eV off on average, or 14% of the gap (35% at worst), and mostly too high, where guessing mid-gap is 26% off. Any that it didn't find in the gap (5) count as at its edge. That passed our mark. As it's run here, 23 levels of single acceptors were 0.20 eV from measured ones on average, or 48% of their mean depth, and mostly too deep. It gave no value for 1 more, which may be the harder ones. The tests of the method as it's run here weren't blind: the calculation, and our rules for which values count, were refined after results on those cases had been seen, though nothing was fitted to them. With earlier builds and no larger supercell, a blind test missed our pass mark on 15 acceptors, whose depths were 0.20 eV from measured ones on average (75% of the mean depth), and mostly too large. Formation energies were checked only for 8 interstitial 3d metals in Si, and were 0.43 eV (16%) from measured ones on average, and mostly too low.", "formation_energies": "They are VASP's, all raised by 0.10 eV, which is our DFT code's difference from it on single points at a charge of −1, each with its own elements. That is because VASP's PAW files here are lighter."}, "values": {"host_band_gap_in_HSE06_eV": 5.44, "stable_charges": [3, -1], "further_charges_may_be_stable": true, "transition_levels": [{"charges": "+3/-1", "above_valence_band_eV": 1.06, "below_conduction_band_eV": 4.38}], "formation_energy_with_fermi_level_at_valence_band_top_eV": {"+3": -1.09, "+2": 0.32, "+1": 1.12, "-1": 3.15}, "formation_energy_with_fermi_level_in_mid_gap_eV": 0.43, "growth_for_these_energies": {"favours_the_defect": "most", "chemical_potentials_from_elements_at_0_K_eV": {"Zr": -9.04, "Ta": -8.51}, "in_equilibrium_with": ["O₂ gas at 1000 K and 1 bar", "solid Li₃TaO₄ from the Materials Project", "solid ZrO₂ from the Materials Project"]}}, "bader_charges": {"method": "Bader's partition of r²SCAN's density in our DFT code, on VASP's structures and spins, in units of e. They are usually much smaller than formal charges.", "by_the_cell's_charge": {"+3": {"guest": 2.71, "atom_that_it_replaces": 3.05, "nearest_neighbours": [{"element": "O", "count": 6, "mean_charge": -1.12, "in_the_perfect_crystal": -1.32}]}, "−1": {"guest": 2.69, "atom_that_it_replaces": 3.05, "nearest_neighbours": [{"element": "O", "count": 6, "mean_charge": -1.34, "in_the_perfect_crystal": -1.32}]}}}, "second_code": {"method": "Our DFT code repeated the stable states in r²SCAN as single points on VASP's structures and spins, with its own PAW files and its own energies of the elements. It then searched each for a lower electronic state, with the spin free and the atoms held. The structures, the band edges, any change in a larger supercell and any hydrogen-like estimate are taken from the first calculation, so those aren't checked.", "levels_above_valence_band": {"(+3/−1)": {"VASP_eV": 1.06, "dft_eV": 1.08, "difference_as_percent_of_the_gap": 0.4}}, "formation_energy_from_the_elements_in_mid_gap": {"VASP_eV": -0.2, "dft_eV": -0.1, "difference_as_percent": 47.7}, "search_by_charge": {"+3": "It found no state more than 0.05 eV lower.", "−1": "It found no state more than 0.05 eV lower."}}}, "HSE06": {"method": {"name": "HSE06 supercell at one k-point, with the atoms relaxed from where r²SCAN left them after a search in PBEsol, and corrected for its size, with r²SCAN's changes of energy in a larger supercell of 190 atoms", "program": "Our DFT code, after the semilocal runs in VASP 6.6.1, with our own scripts for the search, the relaxations and the size correction", "known_error": "As it's run here, against 33 measured levels of 4d and 5d metals on a site (21 in Si or Ge), this method was 0.12 eV off on average, or 10% of the gap (32% at worst), and mostly too high, where guessing mid-gap is 26% off. Any that it didn't find in the gap (6) count as at its edge. That passed our mark. As it's run here, 22 levels of single acceptors were 0.12 eV from measured ones on average, or 29% of their mean depth. It gave no value for 2 more, which may be the harder ones. The tests of the method as it's run here weren't blind: the calculation, and our rules for which values count, were refined after results on those cases had been seen, though nothing was fitted to them."}, "values": {"host_band_gap_eV": 5.43, "stable_charges": [3, -1], "transition_levels": [{"charges": "+3/-1", "above_valence_band_eV": 1.19, "below_conduction_band_eV": 4.24}], "further_charges_may_be_stable": true}}, "DD-RSH-CAM": {"method": {"name": "DD-RSH-CAM supercell at one k-point, with the atoms relaxed from where r²SCAN left them after a search in PBEsol, and corrected for its size, with r²SCAN's changes of energy in a larger supercell of 190 atoms", "program": "Our DFT code, after the semilocal runs in VASP 6.6.1, with our own scripts for the search, the relaxations and the size correction", "known_error": "As it's run here, against 31 measured levels of 4d and 5d metals on a site (21 in Si or Ge), this method was 0.17 eV off on average, or 13% of the gap (32% at worst), and mostly too high, where guessing mid-gap is 25% off. Any that it didn't find in the gap (6) count as at its edge. That passed our mark. It gave no value for 2 more. As it's run here, 20 levels of single acceptors were 0.53 eV from measured ones on average, or 122% of their mean depth, and mostly too deep. We count that as a miss. It gave no value for 4 more, which may be the harder ones. The tests of the method as it's run here weren't blind: the calculation, and our rules for which values count, were refined after results on those cases had been seen, though nothing was fitted to them."}, "values": {"host_band_gap_eV": 6.54, "stable_charges": [3, -1], "transition_levels": [{"charges": "+3/-1", "above_valence_band_eV": 1.97, "below_conduction_band_eV": 4.57}], "further_charges_may_be_stable": true}}}, "agreement": "The functionals r²SCAN, HSE06 and DD-RSH-CAM agree that this defect can turn positive (a donor level) or negative (an acceptor level), and that it is stable at a charge of +3 and −1. A level counts here however deep it is, and needn't dope the crystal. Further charges may be stable in each. The one level that can be compared is (+3/−1): r²SCAN, HSE06 and DD-RSH-CAM put it 19%, 22% and 30% of the way up their gaps, and differ by 11% of the gap. These results aren't independent: the hybrids start from r²SCAN's structures and spins, or from each other's, and try no other charge, and r²SCAN takes HSE06's band edges.", "formation_energy_from_the_elements_in_mid_gap": {"about": "The guest comes from its element at 0 K, and any atom that it replaces returns to its own, so no compound limits their chemical potentials. The Fermi level is in the middle of HSE06's gap, and each method has its own lowest charge there. The elements have r²SCAN's structures and magnetic orders in each method, but for weak moments and moves worth under 0.05 eV, and any change that r²SCAN found in a larger supercell is added in each. Unless it's noted otherwise, the r²SCAN and rev-vdW-DF2 values are VASP's, shifted by our DFT code's difference from it on single points in r²SCAN. The HSE06 value comes from the same code and supercells as its levels, with no dispersion forces. The rev-vdW-DF2 value comes from single points in VASP on r²SCAN's structures and spins, at each charge within 0.5 eV of the lowest in r²SCAN. HSE06's and rev-vdW-DF2's formation energies haven't been checked against measurements. HSE06's value rests on elemental Ta and Zr, and a hybrid is poorly suited to a metal with partly filled d bands.", "r²SCAN": {"program": "VASP, shifted towards our DFT code", "charge": -1, "energy_eV": -0.1}, "HSE06": {"program": "our DFT code", "charge": -1, "energy_eV": -0.11, "by_charge_with_fermi_level_at_valence_band_top_eV": {"+3": -2.14, "−1": 2.61}}, "rev-vdW-DF2": {"program": "VASP, shifted towards our DFT code", "charge": -1, "energy_eV": -0.11}, "agreement": {"on_the_sign": "too near zero to tell", "spread_eV": 0.01, "spread_as_percent_of_the_mean_size": 9}}, "explaining_quantities": {"about": "These are for the first supercell, and the charges that came out stable, except those whose energy is only an estimate. Each functional relaxes from the last one's structure, and stops once it's predicted to gain under 8 meV more (16 in r²SCAN, after its first step), so distances may be a few hundredths of an Å off its own minimum, or still the last one's. One k-point can split bonds that should be equal, by as much as 6% for a soft centre in a narrow gap, and so a splitting of that size doesn't show a real distortion. A guest's move off its site may be false too. Orbitals are Kohn–Sham ones at the supercell's one k-point, which misses the band edges, and count from that functional's own valence-band top with no correction for the cell's charge, so they aren't transition levels. The nearest atoms needn't all be bonded.", "host_band_edges_on_r²SCAN's_structure_with_the_mean_potentials_aligned": {"r²SCAN": {"valence_band_top_eV": 0.0, "conduction_band_bottom_eV": 4.33}, "HSE06": {"valence_band_top_eV": -0.72, "conduction_band_bottom_eV": 4.71}}, "host_static_permittivity_in_r²SCAN_principal_values": [34.2, 39.5, 39.5], "r²SCAN": {"moments_and_shares": "within VASP's atomic spheres", "nearest_atoms_of_the_replaced_atom_Å": {"O": [1.92, 1.92, 1.92, 2.06, 2.07, 2.07]}, "by_charge": {"+3": {"nearest_atoms_Å": {"O": [2.0, 2.04, 2.04, 2.11, 2.21, 2.28]}, "guest_off_its_site_Å": 0.16, "largest_move_of_a_host_atom_Å": 0.86, "the_cell's_moment_μB": 0, "highest_filled_orbital": {"eV": 0.22, "percent_on_the_guest": 0}, "lowest_empty_orbital": {"eV": 3.77, "percent_on_the_guest": 11}}, "-1": {"nearest_atoms_Å": {"O": [2.02, 2.02, 2.02, 2.15, 2.15, 2.15]}, "guest_off_its_site_Å": 0.02, "largest_move_of_a_host_atom_Å": 0.11, "the_cell's_moment_μB": 0, "highest_filled_orbital": {"eV": -0.01, "percent_on_the_guest": 0}, "lowest_empty_orbital": {"eV": 4.42, "percent_on_the_guest": 0}}}}, "HSE06": {"moments_and_shares": "Hirshfeld's and Voronoi's, in our DFT code", "nearest_atoms_of_the_replaced_atom_Å": {"O": [1.91, 1.91, 1.91, 2.06, 2.06, 2.07]}, "by_charge": {"+3": {"nearest_atoms_Å": {"O": [2.0, 2.02, 2.04, 2.1, 2.22, 2.27]}, "guest_off_its_site_Å": 0.17, "largest_move_of_a_host_atom_Å": 0.89, "the_cell's_moment_μB": 0, "highest_filled_orbital": {"eV": 0.26, "percent_on_the_guest": 1}, "lowest_empty_orbital": {"eV": 5.21, "percent_on_the_guest": 9}}, "-1": {"nearest_atoms_Å": {"O": [2.01, 2.01, 2.02, 2.14, 2.14, 2.14]}, "guest_off_its_site_Å": 0.0, "largest_move_of_a_host_atom_Å": 0.11, "the_cell's_moment_μB": 0, "highest_filled_orbital": {"eV": -0.02, "percent_on_the_guest": 0}, "lowest_empty_orbital": {"eV": 5.58, "percent_on_the_guest": 0}}}}, "DD-RSH-CAM": {"moments_and_shares": "Hirshfeld's and Voronoi's, in our DFT code", "nearest_atoms_of_the_replaced_atom_Å": {"O": [1.9, 1.9, 1.91, 2.06, 2.06, 2.06]}, "by_charge": {"+3": {"nearest_atoms_Å": {"O": [2.0, 2.01, 2.04, 2.09, 2.21, 2.26]}, "guest_off_its_site_Å": 0.17, "largest_move_of_a_host_atom_Å": 0.9, "the_cell's_moment_μB": 0, "highest_filled_orbital": {"eV": 0.2, "percent_on_the_guest": 0}, "lowest_empty_orbital": {"eV": 6.38, "percent_on_the_guest": 8}}, "-1": {"nearest_atoms_Å": {"O": [2.01, 2.01, 2.01, 2.13, 2.13, 2.13]}, "guest_off_its_site_Å": 0.01, "largest_move_of_a_host_atom_Å": 0.11, "the_cell's_moment_μB": 0, "highest_filled_orbital": {"eV": -0.03, "percent_on_the_guest": 0}, "lowest_empty_orbital": {"eV": 6.71, "percent_on_the_guest": 0}}}}}, "structure": {"host": {"relaxed_in": "r²SCAN", "relaxed_by": "our DFT code", "cell": {"a": 5.137, "c": 13.801}, "sites": [["Li", "6a", 0, 0, 0], ["Ta", "6a", 0, 0, 0.2171], ["O", "18b", 0.0471, 0.3436, 0.286]], "starting_structure": "a measured one from the Crystallography Open Database"}, "defect_in_r²SCAN": {"supercell_vectors_Å": [[5.137, -8.898, 0.0], [-5.137, -8.898, 0.0], [-5.137, -2.966, -9.201]], "the_16_nearest_atoms_from_the_guest_by_charge_Å": {"+3": [["O", 1.62, -0.18, 1.15], ["O", 0.74, -1.4, -1.28], ["O", 0.82, 1.46, -1.16], ["O", -1.64, 0.26, -1.3], ["O", -1.09, 1.01, 1.64], ["O", -1.19, -1.87, 0.53], ["Li", -0.22, 0.12, -2.9], ["Li", 2.57, -1.48, -0.49], ["O", -1.53, 0.08, 2.72], ["Li", -2.78, -1.21, -0.78], ["O", -1.55, -2.73, -0.64], ["Li", -0.12, 3.18, -0.81], ["Li", 2.49, 1.47, 1.83], ["Li", 0.0, -3.06, 1.76], ["O", 1.42, 3.06, 1.11], ["O", 3.44, 0.24, -1.19]], "-1": [["O", 1.75, -0.19, 0.98], ["O", -0.71, 1.62, 0.98], ["O", -1.05, -1.43, 0.97], ["O", 0.91, 1.34, -1.41], ["O", -1.62, 0.13, -1.41], ["O", 0.7, -1.46, -1.41], ["Li", 0.0, 0.0, -2.96], ["Li", -2.55, -1.49, -0.69], ["Li", 2.57, -1.47, -0.69], ["Li", -0.02, 2.96, -0.7], ["Li", 0.0, -2.97, 1.57], ["Li", -2.57, 1.49, 1.6], ["Li", 2.58, 1.49, 1.6], ["O", 1.92, -2.92, 0.94], ["O", 1.57, 3.12, 0.95], ["O", -3.49, -0.2, 0.95]]}}}, "notes": {"on all the methods": ["Charges from +3 to −1 were calculated, in a supercell of 80 atoms whose images lie 10.3 Å apart. There, at one mean-value k-point, away from Γ, VASP relaxed 110 defect structures with PBEsol, and then, with r²SCAN, the best at each charge that the defect held. A relaxation stops, often at its first step in the second functional, once it is predicted to gain under 4 meV more in the first or 8 meV in the second (16 after its first step), and that gain is counted. One that runs out of steps may have up to 50 meV left. The size correction (after Kumagai and Oba) uses a static permittivity of 34 to 39 by axis. Of the structures in PBEsol, 40 began from random distortions, at charges of +3, +2, +1 and −1, and 31 of these came to no usable end. Where PBEsol left other forms near the best there, the lowest few were relaxed in r²SCAN too. Last, at +3 and +1, 32 in PBEsol began with two of the host's O atoms joined, which led to a lower state at a charge of +3 and +1. That stage, with its finds carried to nearby charges, lowered the first supercell's own state by 0.38 eV at +3 and 0.29 eV at +1.", "This Zr has no valence electron left to give once the defect's charge is −1, so at +3 the further holes are on the host's atoms.", "Only the nearest neighbours are listed, so longer bonds may be left out.", "Every value leaves out spin–orbit coupling, which in r²SCAN narrows the host's gap by 0.12 eV (3%).", "The host was relaxed with its symmetry kept. On a coarser k-mesh that both codes took, VASP's gap with the supercell's PAW files differs from our DFT code's in HSE06 by −0.098 eV (−1.8%), and in DD-RSH-CAM by −0.198 eV (−3.0%). The conduction-band bottom is set by our DFT code's gap, so depths below it from VASP's cells would change by as much against VASP's own.", "DD-RSH-CAM's share of exact exchange comes from the electronic permittivity in r²SCAN, and wasn't made self-consistent. Fitted to the screening in the random-phase approximation on r²SCAN's bands, its inverse range is 1.42 Å⁻¹.", "The search can still miss a lower structure. In 91 settled defects of a random sample, twelve further random starting structures at each charge that they held lowered the least energy at some Fermi level by over 0.1 eV in 11, in r²SCAN's first supercell. The median of those falls was 0.4 eV (17% of the gap), and the largest 1.9 eV. Counting unstable charges too, 27 of 424 states fell by over 0.1 eV. This record's values include no such further random structures.", "At a charge of +3 and +1, the search's last stage replaced its earlier state, for a gain of under 0.5 eV. That earlier state could still be the lower in a larger supercell or a hybrid.", "To scale any error here, 0.1 eV is 1.8% of this crystal's gap in HSE06. The tests and other runs of ours that the methods' notes cite mostly used earlier builds of the programs."], "on r²SCAN": ["Aligned by the mean electrostatic potential, HSE06's valence-band top lies 0.72 eV below r²SCAN's, and its conduction-band bottom 0.38 eV above r²SCAN's, whose gap is 4.33 eV with the supercell's settings. Unless it is said below, a deep level stays put while those edges move, so its depth changes by that edge's shift.", "With r²SCAN, VASP also relaxed the states that are stable or nearly so in a larger supercell, of 190 atoms whose images lie 13.7 Å apart, and corrected them likewise. That changed their energies by +0.01 eV at +3, +0.02 eV at +2, −0.04 eV at +1, −0.01 eV at 0 with the hole trapped and −0.01 eV at −1. The results include those changes, while the structures and the relaxation that follows a capture are the first cell's. Any other charge takes the change of the nearest one that was repeated without a trapped carrier. Counting from the valence-band top, the first cell alone gave (+3/−1) at 1.07 eV.", "The level (+3/−1) takes more than one electron at once (negative U), and there the charge +2 lies 0.34 eV higher, +1 lies 0.09 eV higher and 0 lies 0.02 eV higher with its hole self-trapped (and its self-interaction taken out).", "At a charge of −1, it has 6 O at 2.02 to 2.15 Å, where Ta had 6 O at 1.91 to 2.07 Å. At a charge of +3, it has 6 O at 2.00 to 2.28 Å, where Ta had 6 O at 1.91 to 2.07 Å, and 4 O atoms have moved 0.7 to 0.9 Å off their sites, and two O have formed a bond of 1.49 Å.", "At a charge of +1 it or the atoms near it can rearrange, but the best such structure that was found misses being stable by 0.09 eV where it comes nearest: it has 6 O at 2.00 to 2.28 Å, where Ta had 6 O at 1.91 to 2.07 Å, and one O atom has moved 0.9 Å off its site, and two O have formed a bond of 1.51 Å.", "The following capture's numbers are only for information, and aren't settled, since one of its two states is never stable. At a charge of 0 the defect can capture an electron from the conduction-band bottom, which frees 4.40 eV. The atoms then move, by 2.7 amu^½ Å in mass-weighted distance, and give 1.40 eV to phonons, so the emission peaks at 3.01 eV. Of that relaxation, 0.40 eV is the correction for the cell's size, mostly for the ions' polarisation beyond it. The motion and its forces are only those within the cell. By the forces that set off that motion, the phonons' mean energy is 56 meV, and so the Huang–Rhys factor is 25. That makes the band 0.66 eV wide at half its height in the cold, and 0.74 eV at 300 K. The two states' parabolas cross 1.6 eV up, which is the classical barrier to capture without light. Any error in HSE06's gap passes into these energies. This capture is at the level (0/−1), 1.04 eV above the valence-band top and 4.40 eV below the conduction-band bottom. That isn't among the levels above, since the state at a charge of 0 misses being stable by 0.02 eV where it comes nearest. In that state the hole traps itself. 75% of its orbital is on one O. The O's 2 bonds to Li, of 1.96 to 2.24 Å, lengthen by between 0.00 and 0.31 Å, its bond to Ta, of 1.98 Å, lengthens by 0.18 Å, and its bond to Zr, of 2.02 Å, lengthens by 0.16 Å.", "Where Zr has a partly filled d or f shell, its levels are less sure, since r²SCAN misplaces such a shell.", "With the Fermi level at the valence-band top, the formation energy is 2.12 eV at a charge of 0. By these runs that charge is never stable.", "O₂ is taken as no richer than at 1000 K and 1 bar, and all else is at 0 K. With the Fermi level less than 0.36 eV above the valence-band top, or less than 2.28 eV below the conduction-band bottom, its energy is below zero, so it would form until it had pushed the Fermi level back.", "In such a compound of Ta, HSE06's gap may be too wide as well as too narrow, and the levels' depths err with it. The edges' error also passes into the formation energies of charged states, and of those with a shallow or localised carrier.", "At a charge of +3, some of the holes are in a bond between the host's own O atoms. In r²SCAN the lowest such bond that we found in the perfect crystal, calculated likewise, has its own level (+2/0) 0.78 eV above the valence-band top. To move two of the defect's holes into one far away would cost 0.65 eV at +3. The perfect crystal wasn't tried with several such bonds, which may attract each other, so a level at which a second one forms may still be the host's.", "The chemical potentials rest on energies at 0 K in r²SCAN, by our DFT code, of the elements, the host and any competing phases, each relaxed within its symmetry and searched for lower magnetic states in small cells. Those phases were picked from lists of known and predicted crystals by earlier calculations and learned potentials' estimates, so one may have been missed. Unmeasured cells that seem to be only the host with a little of the guest weren't counted."], "on HSE06": ["Our DFT code then relaxed the perfect cell and five of the defect's structures in HSE06, on the same lattice. The perfect cell's atoms moved by up to 0.02 Å, which gained 0.08 eV, and the defect's structures were given the same moves beforehand. The valence-band top and the gap of 5.43 eV are HSE06's by our DFT code for the crystal's own cell, whose atoms were relaxed likewise, but on a k-mesh and with its symmetry kept. That narrowed the gap by 0.01 eV.", "At each structure's end our DFT code searched for a lower electronic state, with the net spin free. The atoms were held in that search, so it can miss a state that is lower only once they have moved. For the states that count it found none more than 0.03 eV lower.", "With r²SCAN, VASP also relaxed the states that are stable or nearly so in a larger supercell, of 190 atoms whose images lie 13.7 Å apart, and corrected them likewise. That changed their energies by +0.01 eV at +3, +0.02 eV at +2, −0.04 eV at +1, −0.01 eV at 0 and −0.01 eV at −1. HSE06 wasn't run in that cell, and its energies at those charges are given the same changes. Any other charge takes the change of the nearest one that was repeated without a trapped carrier. Where its own hole is spread and not trapped, that state takes the change of the one without it.", "As the Fermi level rises through the gap, the defect's charge goes from +3 to −1. (+3/−1) lies 1.19 eV above the valence-band top and 4.24 eV below the conduction-band bottom. It takes more than one electron at once (negative U), and there the charge +2 lies 0.34 eV higher, +1 lies 0.11 eV higher and 0 lies 0.36 eV higher.", "Counting from the valence-band top, the study from r²SCAN's energies, in HSE06's gap of 5.44 eV on r²SCAN's structure, has (+3/−1) at 1.06 eV.", "At a charge of −1, it has 6 O at 2.01 to 2.14 Å, where Ta had 6 O at 1.90 to 2.07 Å. At a charge of +3, it has 6 O at 2.00 to 2.27 Å, where Ta had 6 O at 1.90 to 2.07 Å, and 4 O atoms have moved 0.7 to 0.9 Å off their sites, and two O have formed a bond of 1.45 Å.", "At a charge of +1 it can rearrange, but the best such structure that was found misses being stable by 0.11 eV where it comes nearest: it has 6 O at 1.99 to 2.30 Å, where Ta had 6 O at 1.90 to 2.07 Å, and one O atom has moved 1.0 Å off its site, and two O have formed a bond of 1.48 Å.", "The defect's own relaxation in HSE06 gained 0.09 eV at +3, 0.15 eV at +2, 0.05 eV at +1, 0.02 eV at 0 and 0.01 eV at −1.", "The following capture's numbers are only for information, and aren't settled, since one of its two states isn't counted as stable. At a charge of 0 the defect can capture an electron from the conduction-band bottom, which frees 4.60 eV. The atoms then move, by 3.0 amu^½ Å in mass-weighted distance, and give 1.60 eV to phonons, so the emission peaks at 3.00 eV. Of that relaxation, 0.41 eV is the correction for the cell's size, mostly for the ions' polarisation beyond it. The motion and its forces are only those within the cell. By the forces that set off that motion, the phonons' mean energy is 55 meV, and so the Huang–Rhys factor is 29. That makes the band 0.70 eV wide at half its height in the cold, and 0.79 eV at 300 K. The two states' parabolas cross 1.4 eV up, which is the classical barrier to capture without light. Any error in HSE06's gap passes into these energies. This capture is at the level (0/−1), 0.83 eV above the valence-band top and 4.60 eV below the conduction-band bottom. That isn't among the levels above, since the state at a charge of 0 misses being stable by 0.36 eV where it comes nearest. In that state, with one unpaired electron and 81% of the atoms' spin on one O, it has 6 O at 2.00 to 2.21 Å, where Ta had 6 O at 1.90 to 2.07 Å.", "Where Zr has a partly filled d or f shell, its levels are less sure, since its starting structures and spins come from semilocal functionals, and a hybrid too can misplace such a shell.", "In such a compound of Ta, HSE06's gap may be too wide as well as too narrow, and the levels' depths err with it.", "The search didn't go past a charge of +3, at which two O are bonded to each other. Such a state can often take a further hole, so a higher charge may be stable.", "At a charge of +3, some of the holes are in a bond between the host's own O atoms. In HSE06 the lowest such bond that we found in the perfect crystal, calculated likewise, has its own level (+2/0) 0.88 eV above the valence-band top. To move two of the defect's holes into one far away would cost 0.72 eV at +3. The perfect crystal wasn't tried with several such bonds, which may attract each other, so a level at which a second one forms may still be the host's."], "on DD-RSH-CAM": ["Our DFT code then relaxed the perfect cell and five of the defect's structures in DD-RSH-CAM, on the same lattice. The perfect cell's atoms moved by up to 0.04 Å, which gained 0.30 eV, and the defect's structures were given the same moves beforehand. The valence-band top and the gap of 6.54 eV are DD-RSH-CAM's by our DFT code for the crystal's own cell, whose atoms were relaxed likewise, but on a k-mesh and with its symmetry kept. That narrowed the gap by 0.01 eV. DD-RSH-CAM's share of exact exchange falls from 100% at short range to 22% at long range, which is the inverse of the crystal's electronic permittivity, and is half way between at 0.3 Å. Where a band edge is made of d levels whose shell isn't full, DD-RSH-CAM's gap can be far too wide: by 1 to 3 eV in the monoxides from MnO to NiO (Liu et al., 2020, J. Phys.: Condens. Matter 32, 015502). In our tests it is 0.7 eV too wide in TiO₂, whose shell is empty, and in LiCoO₂, whose cobalt has no moment, it is 6.5 eV where HSE06 gives 4.2.", "At each structure's end our DFT code searched for a lower electronic state, with the net spin free. The atoms were held in that search, so it can miss a state that is lower only once they have moved. For the states that count it found none more than 0.03 eV lower.", "With r²SCAN, VASP also relaxed the states that are stable or nearly so in a larger supercell, of 190 atoms whose images lie 13.7 Å apart, and corrected them likewise. That changed their energies by +0.01 eV at +3, +0.02 eV at +2, −0.04 eV at +1, −0.01 eV at 0 and −0.01 eV at −1. DD-RSH-CAM wasn't run in that cell, and its energies at those charges are given the same changes. Any other charge takes the change of the nearest one that was repeated without a trapped carrier. Where its own hole is spread and not trapped, that state takes the change of the one without it.", "As the Fermi level rises through the gap, the defect's charge goes from +3 to −1. (+3/−1) lies 1.97 eV above the valence-band top and 4.57 eV below the conduction-band bottom. It takes more than one electron at once (negative U), and there the charge +2 lies 0.18 eV higher, +1 lies 0.12 eV higher and 0 lies 0.12 eV higher.", "Counting from the valence-band top, the study from r²SCAN's energies, in HSE06's gap of 5.4 eV, has (+3/−1) at 1.06 eV. That puts (+3/−1) 4.38 eV below HSE06's conduction-band bottom.", "At a charge of −1, it has 6 O at 2.01 to 2.13 Å, where Ta had 6 O at 1.90 to 2.07 Å. At a charge of +3, it has 6 O at 2.00 to 2.26 Å, where Ta had 6 O at 1.90 to 2.07 Å, and 4 O atoms have moved 0.8 to 0.9 Å off their sites, and two O have formed a bond of 1.44 Å.", "At a charge of +1 it can rearrange, but the best such structure that was found misses being stable by 0.12 eV where it comes nearest: it has 6 O at 1.99 to 2.32 Å, where Ta had 6 O at 1.90 to 2.07 Å, and one O atom has moved 1.0 Å off its site, and two O have formed a bond of 1.45 Å.", "The defect's own relaxation in DD-RSH-CAM gained 0.23 eV at +3, 0.23 eV at +2, 0.12 eV at +1, 0.05 eV at 0 and 0.02 eV at −1.", "The following capture's numbers are only for information, and aren't settled, since one of its two states isn't counted as stable. At a charge of 0 the defect can capture an electron from the conduction-band bottom, which frees 4.69 eV. The atoms then move, by 3.0 amu^½ Å in mass-weighted distance, and give 1.73 eV to phonons, so the emission peaks at 2.96 eV. Of that relaxation, 0.42 eV is the correction for the cell's size, mostly for the ions' polarisation beyond it. The motion and its forces are only those within the cell. By the forces that set off that motion, the phonons' mean energy is 57 meV, and so the Huang–Rhys factor is 31. That makes the band 0.74 eV wide at half its height in the cold, and 0.82 eV at 300 K. The two states' parabolas cross 1.3 eV up, which is the classical barrier to capture without light. Any error in DD-RSH-CAM's gap passes into these energies. This capture is at the level (0/−1), 1.85 eV above the valence-band top and 4.69 eV below the conduction-band bottom. That isn't among the levels above, since the state at a charge of 0 misses being stable by 0.12 eV where it comes nearest. In that state, with one unpaired electron and 85% of the atoms' spin on one O, it has 6 O at 2.00 to 2.20 Å, where Ta had 6 O at 1.90 to 2.07 Å.", "Where Zr has a partly filled d or f shell, its levels are less sure, since its starting structures and spins come from semilocal functionals, and a hybrid too can misplace such a shell.", "The search didn't go past a charge of +3, at which two O are bonded to each other. Such a state can often take a further hole, so a higher charge may be stable.", "At a charge of +3, some of the holes are in a bond between the host's own O atoms. In DD-RSH-CAM the lowest such bond that we found in the perfect crystal, calculated likewise, has its own level (+2/0) 1.66 eV above the valence-band top. To move two of the defect's holes into one far away would cost 0.74 eV at +3. The perfect crystal wasn't tried with several such bonds, which may attract each other, so a level at which a second one forms may still be the host's."]}, "run_times": ["HSE06 single point, with a search for lower states, in our DFT code, 2 runs (80 atoms): 164 to 482 s each on 8 vCPUs (AMD EPYC).", "HSE06 relaxation, with a search for lower states, in our DFT code, 6 runs (80 atoms): 239 to 1,560 s each on 8 vCPUs (AMD EPYC, Intel Xeon).", "HSE06 band edges of the host in our DFT code (10 atoms): 16 s on 16 vCPUs (AMD EPYC).", "HSE06 relaxation of the host's own cell in our DFT code (10 atoms): 72 s on 8 vCPUs (Intel Xeon).", "HSE06 band edges of the host in our DFT code (10 atoms): 183 s on 8 vCPUs (Intel Xeon).", "DD-RSH-CAM single point, with a search for lower states, in our DFT code, 2 runs (80 atoms): 302 to 613 s each on 8 vCPUs (AMD EPYC).", "DD-RSH-CAM relaxation, with a search for lower states, in our DFT code, 6 runs (80 atoms): 610 to 2,690 s each on 8 vCPUs (AMD EPYC, Intel Xeon).", "DD-RSH-CAM band edges of the host in our DFT code (10 atoms): 32 s on 16 vCPUs (AMD EPYC).", "DD-RSH-CAM relaxation of the host's own cell in our DFT code (10 atoms): 115 s on 8 vCPUs (AMD EPYC).", "DD-RSH-CAM band edges of the host in our DFT code (10 atoms): 120 s on 8 vCPUs (AMD EPYC).", "HSE06 single point of a reference in our DFT code, 2 runs (1 to 2 atoms): 27 to 41 s each on 8 vCPUs (AMD EPYC).", "r²SCAN single point, with a search for lower states, in our DFT code, 3 runs (80 atoms): 45 to 76 s each on 8 vCPUs (AMD EPYC, Intel Xeon).", "r²SCAN single point of a reference in our DFT code, 2 runs (1 to 2 atoms): 4 to 8 s each on 8 vCPUs (AMD EPYC)."]}